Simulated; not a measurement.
{"formula": "HTeSe2", "space_group": "C2/m", "property": "relaxed structure and formation energy", "method": {"name": "r²SCAN+rVV10", "program": "dft", "known_error": "On layered crystals in our tests, it missed measured formation enthalpies by 0.08 eV per atom and volumes by 1.9% on average. Its competing phases and elements may have used any of our builds. Put on one zero, their energies agreed within 0.13 meV per atom in nine of ten, but about one magnetic run in fifty ended in another state."}, "notes": ["A learned potential took the relaxation's first steps, and DFT finished it. No distortion of lower symmetry was looked for, except any that an order of spins or orbitals brings, so the crystal may be unstable against one.", "The values with spin–orbit coupling rest on a further run, with no atom moved. All the others leave it out.", "The hull is built from a list of measured and predicted phases of these elements, in the same method. Most of those were relaxed by a learned potential and then loosely by DFT, which in a few left the potential's cell as it was.", "The states at the Fermi level are averaged over about 0.1 eV.", "The formation energy leaves out zero-point energy, which matters with so much hydrogen.", "A label such as Se1 counts that element's sites, in the structure's order.", "Our list of phases has no other structure of this formula, so none was compared."], "values": {"formation_energy_eV_per_atom": 0.037, "energy_above_hull_meV_per_atom": 50, "cohesive_energy_eV_per_atom": 2.52, "band_gap_eV": 0.0, "states_at_fermi_level_per_eV_per_atom": 0.2, "unenhanced_sommerfeld_coefficient_mJ_per_K2_per_mol_of_atoms": 0.47, "density_g_per_cm3": 4.89, "volume_Å3_per_atom": 24.32, "magnetic_order": "none", "formation_energy_with_spin_orbit_eV_per_atom": 0.04, "band_gap_with_spin_orbit_eV": 0.0, "states_at_fermi_level_with_spin_orbit_per_eV_per_atom": 0.2, "dimensions_of_bonding": 2, "is_polar": false, "nearest_neighbours_Å": {"H–Se": 1.48, "Te–Se": 2.58}, "neighbours": {"H": "1 Se at 1.48 Å, facing 1 Se at 3.24 Å (Se–H···Se 117°, beyond van der Waals contact)", "Te": "5 Se (1 at 2.58, 1 at 2.88 and 3 at 2.94 Å) [TeSe₅ square pyramid]", "Se1": "1 H at 1.48 Å and 2 Te at 2.94 Å (Te–Se–Te 173°)", "Se2": "3 Te (1 at 2.58, 1 at 2.88 and 1 at 2.94 Å)"}, "lowest_mixture_of_other_formulas": [{"formula": "TeSe2", "space_group": "C2", "share_of_atoms": 0.5, "formation_energy_eV_per_atom": -0.014, "structure_is_from": "the Materials Project"}, {"formula": "H2Se", "space_group": "Pbcm", "share_of_atoms": 0.375, "formation_energy_eV_per_atom": -0.012, "structure_is_by_analogy": true}, {"formula": "Te2Se", "space_group": "C2", "share_of_atoms": 0.125, "formation_energy_eV_per_atom": -0.019, "structure_is_from": "our own calculations"}], "energy_above_that_mixture_meV_per_atom": 50}, "structure": {"cell": {"a": 12.696, "b": 5.86, "c": 5.808, "beta": 115.77}, "sites": [["H", "4i", 0.1247, 0, 0.1336], ["Te", "4i", 0.3925, 0, 0.6478], ["Se", "4i", 0.1198, 0, 0.3827], ["Se", "4i", 0.3815, 0, 0.1428]], "relaxed_in": "r²SCAN+rVV10", "before_relaxation": {"source": "a calculated one from the Alexandria database", "space_group": "C2/m", "cell": {"a": 13.045, "b": 6.085, "c": 5.796, "beta": 115.36}, "sites": [["H", "4i", 0.1258, 0, 0.1324], ["Te", "4i", 0.3894, 0, 0.6414], ["Se", "4i", 0.1265, 0, 0.3898], ["Se", "4i", 0.3886, 0, 0.1482]]}}, "notes_on_the_results": {"notes": ["Through its 5 Se, Te shares edges with 2 Te, and corners with 4 Te (Te–Se–Te 173 to 175°).", "The strongest bonds, judged by their lengths, form layers, and the shortest contact between those is Te–Se at 3.12 Å.", "The formation energy is relative to H₂ molecules, trigonal Te and trigonal Se.", "No moments survive from a start with parallel spins."]}, "run_times": {"relaxation_and_ground_state": ["The learned potential PET-MAD, first guess at the structure, which DFT may not use (8 atoms): 9 s on 4 vCPUs (AMD EPYC).", "r²SCAN+rVV10 single point, 2 runs (8 atoms): 16 s (180 k-points, light settings) and 23 s (48 k-points, spin-polarised) on 4 vCPUs (Intel Xeon).", "r²SCAN+rVV10 single point (8 atoms, 180 k-points, spin-polarised, light settings): 10 s on 16 vCPUs (Intel Xeon).", "r²SCAN+rVV10 relaxation, 2 runs (8 atoms): 13 s (432 k-points, 9 steps) and 23 s (200 k-points, 11 steps) on 16 vCPUs.", "r²SCAN+rVV10 single point with band energies (8 atoms, 245 k-points, bands at 282 k-points): 25 s on 16 vCPUs (Intel Xeon).", "r²SCAN+rVV10 single point with density of states (8 atoms, 5×5×5 k-mesh, 10×10×10 k-mesh for the density of states): 14 s on 16 vCPUs (Intel Xeon).", "r²SCAN+rVV10+SOC single point with density of states (8 atoms, 5×5×5 k-mesh, 10×10×10 k-mesh for the density of states): 59 s on 16 vCPUs (Intel Xeon).", "Together these used 42 vCPU-minutes."]}}